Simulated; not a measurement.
{"formula": "Cs2NiCrSe4", "space_group": "C2/c", "property": "magnetic ground state among collinear orders", "method": {"name": "r²SCAN+rVV10", "program": "dft", "known_error": "On insulators without a U in our tests, it told rightly whether a magnet has a net moment or is an antiferromagnet in 124 of 135, missed measured ordered moments by 0.4 μB on average, and gave an order to 9 of 22 that really have none. Its competing phases and elements may have used any of our builds. Put on one zero, their energies agreed within 0.13 meV per atom in nine of ten, but about one magnetic run in fifty ended in another state."}, "notes": ["The moments are spins alone, and a site's is that within a sphere whose radius is about 0.4 of its atom's shortest bond.", "A label such as Se2 counts that element's sites, in the structure's order.", "r²SCAN's large moments can open a gap in a chalcogenide or pnictide of Fe, Co or Ni that is really a metal, as FeSe is, though a real gap may also be over twice as wide."], "caution": "Some of these results are doubtful; see the notes after them.", "values": {"magnetic_order": "antiferromagnetic", "kind_of_order_is_decided_in_this_method": true, "net_moment_μB_per_formula_unit": 0.0, "site_moments_μB": {"Ni": [0.98, -0.98], "Cr": [1.81, -1.81], "Se2": [0.08, -0.08]}, "list_of_orders": [{"order": "the ground state's order (spins opposed in all of the Cr–Ni pairs at 2.69 Å, none at 2.83 Å, half of the Cr–Cr pairs at 6.72 Å and 1/4 of the Cr–Ni pairs at 7.36 Å)", "energy_meV_per_magnetic_atom": -115}, {"order": "spins opposed in all of the Cr–Ni pairs at 2.69 Å, none at 2.83 Å, none of the Cr–Cr pairs at 6.72 Å and half of the Cr–Ni pairs at 7.36 Å", "energy_meV_per_magnetic_atom": -115}, {"order": "spins opposed in all of the Cr–Ni pairs at 2.69 Å, none at 2.83 Å, all of the Cr–Cr pairs at 6.72 Å and half of the Cr–Ni pairs at 7.36 Å", "energy_meV_per_magnetic_atom": -113}, {"order": "Cr opposed to Ni (spins opposed in all of the Cr–Ni pairs at 2.69 Å, all at 2.83 Å, none of the Cr–Cr pairs at 6.72 Å and all of the Cr–Ni pairs at 7.36 Å)", "energy_meV_per_magnetic_atom": -97}, {"order": "parallel spins (0.2 μB on Ni), with some smaller moments reversed", "energy_meV_per_magnetic_atom": 0}]}, "structure": {"cell": {"a": 14.713, "b": 5.518, "c": 13.432, "beta": 117.16}, "sites": [["Cs", "8f", 0.1808, 0.2461, 0.0993], ["Ni", "4e", 0, 0.0114, 0.25], ["Cr", "4e", 0, 0.498, 0.25], ["Se", "8f", 0.0576, 0.2556, 0.6535], ["Se", "8f", 0.1329, 0.2576, 0.3724]], "relaxed_in": "r²SCAN+rVV10", "starting_structure": "a calculated one from the Alexandria database"}, "ground_state": {"method": "r²SCAN+rVV10", "program": "dft", "energy_above_hull_meV_per_atom": 61}, "notes_on_the_results": {"notes": ["By their coarse meshes of k-points, the list's energies can be several meV off.", "The crystal's relaxation began in space group Fddd with 16 atoms in the primitive cell, and didn't keep that symmetry.", "Spins are opposed in all of the Cr–Ni pairs at 2.69 Å and in none at 2.83 Å. The spins form (1 1 −1) layers 2.6 Å apart, two up and two down.", "This is the lowest state found from 38 collinear starts. The list's distances and energies, per Ni or Cr atom, are from rougher runs with fewer k-points, on one structure close to the final one. With the two compared states relaxed and with the full k-points, this state lies 11.6 meV per Ni or Cr atom below the state that parallel spins led to. Some spins of a parallel start turned over by themselves, so there is no relaxed parallel state to compare with. In the list, the lowest state with parallel spins has a net 1.5 μB per formula unit, and the compared run has 0.0. The list leaves out further states, from −113 up. In the list, the states at −97 and 0 are metals.", "The state that parallel spins led to gains 27 meV per Ni or Cr atom by a distortion that changes the crystal's symmetry, to which an opposed order led, and the comparison allows for that."]}}